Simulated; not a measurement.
{"material": "amorphous Hf₀.₈Al₀.₂O₁.₃₈N₀.₃₅ on monolayer WSe₂", "family": "amorphous insulators on monolayer channels", "design": {"channel": "WSe2", "host": "Hf", "guest": "Al", "share": 0.2, "nitrogen": 0.2}, "what": "one cell of amorphous Hf₀.₈Al₀.₂O₁.₃₈N₀.₃₅", "formula": "Al8Hf32N14O55", "method": "Quenched from the melt with the learned potential PET-MAD, which also gave the vibrations, and relaxed with its cell in r²SCAN (our DFT code). The gap with vibrations is from one snapshot, so its difference from the gap at rest is noisy. A gap is at Γ. It passes over one filled level for every 20 anions, and up to as many empty ones that are spread over fewer than ten atoms. The optical permittivity is from r²SCAN in VASP.", "check_against_measurements": {"summary": "This method failed its check, against 20 barriers for holes by photoemission on MoS₂ and WS₂ of one or more layers. A change of insulator was 1.31 eV off (root mean square), where 0.5 was allowed and predicting no change gives 1.28. The values were 1.0 eV off, and the worst, one each of TiO₂ and ZnO, 2.5 eV. Three changes of channel on silica were 0.95 eV off, against 0.57. Six conduction edges by internal photoemission were from 0.4 eV too low to 1.4 eV too high. These figures are from before hydrogen was tethered to the anions in the melt. The channel's gap, which the barrier for electrons subtracts, is unchecked, as are the density, the permittivity and the bonds.", "properties": {}}, "caveats": ["By our own rule, a cell is partly crystallised if its cations' strongest Bragg peak is over half a perfect crystal's. Glassy ones have 0.15 to 0.4 of it, and some lie between.", "The hybrid's gaps of these glasses can miss those of real films by about 2 eV either way. Silica's is 9.9 eV against a measured 8.9 (Afanas'ev and Stesmans, 2000)."], "quench_ps": 13.8, "partly_crystallised": false, "density_g_cm3": 8.612, "optical_permittivity_zz": 4.606, "gap_ev": {"r2scan": 3.75, "hse06": 4.64, "dielectric_dependent_pbe0": 5.117, "dielectric_dependent_pbe0_with_vibrations": 5.189}, "cations": {"Al": {"anions_around": 4.375, "median_bond_angstrom": 1.812}, "Hf": {"anions_around": 6.344, "median_bond_angstrom": 2.125}}, "largest_force_left_ev_angstrom": 0.063, "structure_from_learned_potential": {"lattice_angstrom": [[11.1, 0.0, 0.0], [0.0, 11.1, 0.0], [0.0, 0.0, 11.1]], "sites_fractional": [["Al", 0.2475, 0.1602, 0.5367], ["O", 0.3175, 0.1349, 0.9423], ["O", 0.8014, 0.0788, 0.7617], ["Hf", 0.6502, 0.3531, 0.9849], ["Hf", 0.4954, 0.0636, 0.9788], ["O", 0.5744, 0.7557, 0.0233], ["N", 0.49, 0.5489, 0.2742], ["Hf", 0.4813, 0.7869, 0.8821], ["Hf", 0.0878, 0.8546, 0.1697], ["O", 0.4753, 0.8494, 0.5858], ["O", 0.3478, 0.3652, 0.8625], ["O", 0.1254, 0.5548, 0.8832], ["N", 0.5648, 0.2165, 0.8924], ["Hf", 0.0198, 0.3225, 0.5998], ["N", 0.2189, 0.8871, 0.3114], ["Hf", 0.2283, 0.6583, 0.9963], ["O", 0.7549, 0.5899, 0.5901], ["Hf", 0.485, 0.2957, 0.7413], ["O", 0.3593, 0.6899, 0.1237], ["O", 0.221, 0.2328, 0.1781], ["N", 0.332, 0.6742, 0.8438], ["O", 0.5396, 0.3617, 0.4598], ["N", 0.351, 0.1778, 0.6803], ["Hf", 0.1958, 0.2026, 0.7996], ["Hf", 0.6786, 0.2335, 0.4781], ["O", 0.6852, 0.5329, 0.9657], ["Hf", 0.1761, 0.7861, 0.7298], ["O", 0.2929, 0.6459, 0.4101], ["N", 0.1605, 0.8231, 0.5507], ["O", 0.863, 0.6572, 0.8856], ["N", 0.8813, 0.5427, 0.2577], ["Hf", 0.5285, 0.7193, 0.1948], ["Hf", 0.7786, 0.2607, 0.7583], ["Hf", 0.0033, 0.4082, 0.8908], ["Hf", 0.0473, 0.165, 0.0796], ["Al", 0.9261, 0.8011, 0.9174], ["Al", 0.7808, 0.9427, 0.519], ["O", 0.4399, 0.0778, 0.1666], ["O", 0.7061, 0.6823, 0.2057], ["O", 0.7395, 0.8055, 0.4435], ["O", 0.9721, 0.3475, 0.4152], ["Al", 0.7072, 0.9552, 0.7952], ["O", 0.593, 0.1981, 0.3096], ["O", 0.4048, 0.4512, 0.6518], ["Hf", 0.5974, 0.0198, 0.2617], ["Al", 0.0321, 0.5454, 0.1916], ["O", 0.1427, 0.8186, 0.9679], ["O", 0.3763, 0.9088, 0.9821], ["O", 0.907, 0.0632, 0.0648], ["Al", 0.2287, 0.9725, 0.9547], ["Hf", 0.36, 0.8366, 0.4316], ["O", 0.6131, 0.204, 0.6442], ["Hf", 0.566, 0.378, 0.2636], ["O", 0.7238, 0.8845, 0.655], ["N", 0.1231, 0.2861, 0.9609], ["Hf", 0.2726, 0.5093, 0.7663], ["O", 0.1299, 0.6713, 0.1659], ["O", 0.6463, 0.0303, 0.0757], ["O", 0.0159, 0.5118, 0.557], ["O", 0.697, 0.0529, 0.4439], ["Hf", 0.7444, 0.562, 0.7804], ["Hf", 0.0906, 0.966, 0.4484], ["O", 0.5121, 0.6379, 0.4981], ["O", 0.9851, 0.2892, 0.2002], ["N", 0.1679, 0.1258, 0.3821], ["O", 0.1283, 0.5021, 0.3121], ["O", 0.9664, 0.5028, 0.0489], ["Hf", 0.3031, 0.5544, 0.2412], ["Hf", 0.1204, 0.647, 0.483], ["N", 0.1104, 0.1235, 0.6273], ["O", 0.821, 0.3127, 0.9346], ["O", 0.9523, 0.6876, 0.4235], ["O", 0.9305, 0.9789, 0.55], ["O", 0.4869, 0.3426, 0.0989], ["Hf", 0.1428, 0.3107, 0.3365], ["O", 0.7948, 0.8976, 0.9163], ["Hf", 0.8131, 0.6114, 0.0715], ["Al", 0.7942, 0.9547, 0.0731], ["O", 0.3289, 0.3917, 0.3314], ["Hf", 0.8678, 0.5186, 0.4542], ["N", 0.4924, 0.8661, 0.3061], ["Hf", 0.2756, 0.0538, 0.2432], ["O", 0.1383, 0.3764, 0.7374], ["O", 0.6457, 0.4055, 0.7777], ["N", 0.544, 0.9598, 0.8199], ["O", 0.2544, 0.4797, 0.0803], ["Hf", 0.9827, 0.0385, 0.7276], ["O", 0.7535, 0.9257, 0.2307], ["O", 0.7199, 0.3664, 0.1548], ["Hf", 0.4214, 0.4914, 0.4744], ["O", 0.289, 0.9226, 0.7629], ["O", 0.1087, 0.0515, 0.8687], ["O", 0.6086, 0.6913, 0.7619], ["N", 0.1604, 0.0131, 0.1069], ["Hf", 0.4223, 0.001, 0.6754], ["O", 0.0064, 0.8484, 0.7796], ["N", 0.9095, 0.7845, 0.0944], ["Al", 0.8542, 0.3712, 0.2494], ["O", 0.1964, 0.6193, 0.6463], ["O", 0.7471, 0.3815, 0.3751], ["Hf", 0.8406, 0.7745, 0.2928], ["O", 0.8301, 0.275, 0.58], ["O", 0.1929, 0.3197, 0.514], ["O", 0.97, 0.2292, 0.7685], ["Hf", 0.3095, 0.3108, 0.0372], ["O", 0.343, 0.0178, 0.4998], ["O", 0.9805, 0.9019, 0.3118], ["Hf", 0.629, 0.7354, 0.5824], ["O", 0.8838, 0.4384, 0.7475]]}, "structure_after_r2scan": {"lattice_angstrom": [[10.832, 0.143, -0.027], [0.143, 10.829, -0.072], [-0.027, -0.072, 11.515]], "sites_fractional": [["Al", 0.2608, 0.1652, 0.5422], ["O", 0.3309, 0.1433, 0.9462], ["O", 0.8077, 0.066, 0.7444], ["Hf", 0.654, 0.3482, 0.0032], ["Hf", 0.5185, 0.07, 0.9716], ["O", 0.5908, 0.7453, 0.0123], ["N", 0.4745, 0.5806, 0.2869], ["Hf", 0.4842, 0.7894, 0.8666], ["Hf", 0.0601, 0.8651, 0.1591], ["O", 0.5289, 0.8925, 0.5474], ["O", 0.3429, 0.3641, 0.867], ["O", 0.1207, 0.5421, 0.9087], ["N", 0.5825, 0.226, 0.8826], ["Hf", 0.0096, 0.3212, 0.6179], ["N", 0.2165, 0.8752, 0.323], ["Hf", 0.2234, 0.6647, 0.0027], ["O", 0.7458, 0.5803, 0.582], ["Hf", 0.4811, 0.3074, 0.7449], ["O", 0.3473, 0.7145, 0.1298], ["O", 0.2207, 0.228, 0.1801], ["N", 0.3244, 0.6806, 0.856], ["O", 0.5368, 0.3831, 0.4652], ["N", 0.3541, 0.1771, 0.6927], ["Hf", 0.1999, 0.2028, 0.8001], ["Hf", 0.6737, 0.2364, 0.482], ["O", 0.6714, 0.5128, 0.9345], ["Hf", 0.2004, 0.8164, 0.7424], ["O", 0.2357, 0.5957, 0.4196], ["N", 0.1744, 0.8469, 0.5615], ["O", 0.8493, 0.6648, 0.8681], ["N", 0.8873, 0.5459, 0.2842], ["Hf", 0.5186, 0.7384, 0.1944], ["Hf", 0.7741, 0.2491, 0.7691], ["Hf", 0.9922, 0.4021, 0.9072], ["Hf", 0.0514, 0.1682, 0.1064], ["Al", 0.9449, 0.7959, 0.9015], ["Al", 0.7771, 0.9323, 0.5131], ["O", 0.4487, 0.0809, 0.1514], ["O", 0.6939, 0.6614, 0.1995], ["O", 0.7263, 0.7959, 0.4338], ["O", 0.0037, 0.346, 0.4394], ["Al", 0.7306, 0.9352, 0.7885], ["O", 0.5802, 0.2098, 0.3201], ["O", 0.394, 0.4632, 0.6629], ["Hf", 0.598, 0.0317, 0.2574], ["Al", 0.0099, 0.5483, 0.1771], ["O", 0.1011, 0.8058, 0.9644], ["O", 0.3881, 0.9129, 0.9706], ["O", 0.94, 0.0191, 0.0984], ["Al", 0.2503, 0.9995, 0.9663], ["Hf", 0.3664, 0.8485, 0.4527], ["O", 0.5941, 0.1788, 0.6364], ["Hf", 0.5379, 0.3912, 0.2714], ["O", 0.7396, 0.8616, 0.6494], ["N", 0.1147, 0.2708, 0.9713], ["Hf", 0.2593, 0.5155, 0.7797], ["O", 0.115, 0.674, 0.1668], ["O", 0.6699, 0.0562, 0.0748], ["O", 0.0134, 0.5157, 0.5787], ["O", 0.7057, 0.0555, 0.435], ["Hf", 0.7386, 0.5536, 0.762], ["Hf", 0.0901, 0.966, 0.4336], ["O", 0.4487, 0.6729, 0.5175], ["O", 0.9514, 0.2755, 0.2089], ["N", 0.1772, 0.1224, 0.3767], ["O", 0.1265, 0.4577, 0.2405], ["O", 0.9241, 0.5051, 0.05], ["Hf", 0.2848, 0.571, 0.2419], ["Hf", 0.1051, 0.6692, 0.5205], ["N", 0.1141, 0.1469, 0.6205], ["O", 0.8222, 0.2979, 0.9411], ["O", 0.9441, 0.693, 0.4438], ["O", 0.9301, 0.9788, 0.5412], ["O", 0.4854, 0.3364, 0.1015], ["Hf", 0.1624, 0.3119, 0.346], ["O", 0.8149, 0.9035, 0.9179], ["Hf", 0.767, 0.645, 0.0392], ["Al", 0.799, 0.9404, 0.0768], ["O", 0.3449, 0.3936, 0.3105], ["Hf", 0.8763, 0.5103, 0.4615], ["N", 0.4701, 0.8944, 0.3005], ["Hf", 0.294, 0.0297, 0.2467], ["O", 0.1327, 0.3766, 0.7469], ["O", 0.6479, 0.3966, 0.7276], ["N", 0.5698, 0.9623, 0.824], ["O", 0.2824, 0.4947, 0.0746], ["Hf", 0.9908, 0.032, 0.7042], ["O", 0.7273, 0.9011, 0.2182], ["O", 0.7008, 0.3877, 0.1687], ["Hf", 0.3875, 0.4858, 0.4871], ["O", 0.3675, 0.8835, 0.728], ["O", 0.1631, 0.0136, 0.831], ["O", 0.5976, 0.6891, 0.7461], ["N", 0.1781, 0.0035, 0.1076], ["Hf", 0.4733, 0.0228, 0.6645], ["O", 0.0049, 0.8509, 0.7628], ["N", 0.8909, 0.7746, 0.0971], ["Al", 0.8374, 0.384, 0.2507], ["O", 0.1746, 0.6419, 0.6801], ["O", 0.761, 0.3715, 0.3872], ["Hf", 0.8335, 0.7497, 0.2935], ["O", 0.8273, 0.2687, 0.5915], ["O", 0.2582, 0.3299, 0.5028], ["O", 0.9747, 0.2111, 0.7807], ["Hf", 0.306, 0.3139, 0.0456], ["O", 0.356, 0.0308, 0.5094], ["O", 0.9663, 0.8909, 0.3108], ["Hf", 0.619, 0.7288, 0.5712], ["O", 0.8841, 0.4249, 0.7584]]}, "run_times": ["r²SCAN and HSE06 on the channel in our DFT code, 2 runs (3 to 12 atoms): 24 to 45 s each on 16 vCPUs (AMD EPYC, Intel Xeon).", "melt, quench and vibrations of the glass with PET-MAD, 6 runs (109 atoms): 2,021 to 3,197 s each on 4 vCPUs (AMD EPYC).", "r²SCAN relaxation of the glass in our DFT code, 6 runs (109 atoms): 165 to 440 s each on 16 vCPUs (AMD EPYC).", "levels of the glass in our DFT code, once with HSE06 and twice with dielectric-dependent PBE0, 6 runs (109 atoms): 573 to 859 s each on 16 vCPUs (AMD EPYC, Intel Xeon).", "melt and quench of the film with PET-MAD, 16 runs (137 atoms): 1,731 to 6,063 s each on 4 vCPUs (AMD EPYC).", "relaxation of the sheet on the film with PET-MAD and D3, 16 runs (173 atoms): 442 to 648 s each on 4 vCPUs (AMD EPYC).", "r²SCAN+rVV10 relaxation of the stack in our DFT code, 16 runs (173 atoms): 139 to 261 s each on 16 vCPUs (AMD EPYC, Intel Xeon)."]}